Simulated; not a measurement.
{"material": "HfO2 with Si on 6.25% of the cation sites, as a (001) film at -3% biaxial strain", "series": ["Fluorite oxides with 2 Si on cation sites, in a cell of 32 formula units, as a (001) film at -3% strain: the host changes", "HfO2 with 2 Si on cation sites, in a cell of 32 formula units, as a (001) film: the strain changes", "HfO2 with 2 X on cation sites, in a cell of 32 formula units, as a (001) film at -3% strain: the element X changes"], "method": "Plane-wave PAW DFT in our DFT code, with static nuclei, in a neutral periodic cell of 32 formula units, Hf30Si2O64. Structures were searched with the learned potential PET-MAD, which also proposed the steps, and relaxed on r²SCAN+rVV10's forces at the k-point (¼, ¼, ¼). Values in r²SCAN, PBEsol and LDA are each relaxed again in that functional, on its own lattice, and HSE06's are single points on the r²SCAN+rVV10 structures. Energies, gaps and charges are taken on four k-points that include Γ, after a search for lower electronic states, which also tries spin in the main method, and in the others if the gap is narrow. A gap is between the last filled and the first empty level there, a defect's included. The smooth cutoff is centred at 570 eV, or 510 eV in HSE06. The film is a bulk cell with no surfaces, whose plane is held at this strain from the same composition's stress-free polar phase (positive is tensile). It can stretch and shear out of that plane. The polar phase's long axis is a, its polar and spacer layers alternate along b, and its polar axis is c. Space groups are those of the pure oxides. The starting state was tested for a plateau by relaxing its atoms further, towards 0.001 eV/Å, and then its cell if they moved, and any fall of over 0.5 meV per formula unit was kept. The reversed states and any minimum on a route weren't tested so. The cations are in one fixed quasi-random arrangement. Coordinations are Hoppe's effective ones, with their weighted bond lengths. The dopants' and vacancies' sites aren't searched again in the reversed state, so it can differ in energy. Uniform reversal is a climbing elastic band on which the rows of anions along c are held in step, as is the ions' net shift along a and b. The atoms are otherwise free. A barrier is its top over the starting state. That top wasn't tested for a second unstable direction, so a lower way may lie beside it. The polarisation is half the charge that a reversal moves along c, by Berry phases. Those phases, and the images' and the reversed state's energies, are at (¼, ¼, ¼). The steepest slope is the field along c at which the band's own path would run downhill throughout. Nothing is relaxed in a field, so it only estimates the intrinsic coercive field. Real films switch by nuclei and moving walls, at lower fields. The free path holds no atoms, and its barrier depends on the cell's size. It was searched with PET-MAD, on which its way between the saddles rests. The other methods have only the saddle that is highest in the main one.", "known_errors": ["The checks against measurements give mean differences, for r²SCAN+rVV10 unless another method is named. Our marks were set beforehand. A value's is in brackets, and changes between compositions or stresses have to be within 50% of their size, with 80% going the right way.", "The polarisation by the tetragonal route, against spontaneous ones inferred from Y-doped HfO2 films: 12% off on 3 values (mark 20%). This met our marks.", "That polarisation, against √3 times the remanent one of (111) HfO2 films with Ce, Y or Zr: 2.1 times as large on 5 values (mark 20%); the changes are 46% off; 2 of 2 go the right way. This missed our marks. A remanent value counts only the part of a film that is polar and switches.", "The steepest slope of a uniform reversal's energy against its polarisation, on the route where it's least, against the coercive fields along c of (111) HfO2 films with Ce, Y or Zr: 7.7 times as large on 5 values (mark 50%). This missed our marks. Films switch by nuclei and moving walls.", "Barriers have no measured values. Other dopants weren't checked, nor the effects of vacancies or strain.", "VASP's r²SCAN+rVV10 differs by 4% on 22 barriers (of 74 meV per formula unit on average).", "In undoped crystals, on 24 barriers (of 106 meV per formula unit on average), the differences from the RPA are 5% for r²SCAN+rVV10, 7% for r²SCAN, 5% for PBEsol, 9% for LDA and 12% for HSE06.", "The free path is searched twice, the second time harder, and the lower sound one is kept. ", "Our DFT code warns that the Berry phases' mesh is coarse, but 2×2×4 k-points changed 15 polarisations by 0.3% at most.", "Another quasi-random arrangement of the dopants changed 48 uniform barriers by 11% on average, and 37 meV per formula unit at most."], "starting_state": {"r²SCAN+rVV10": {"a_b_c_A": [5.112, 4.838, 5.133], "angles_deg": [91.4, 90.0, 90.0], "volume_per_cation_site_A3": 31.72, "by_element": {"Si": {"coordination": 4.7, "bond_A": 1.742, "bader_charge_e": 3.29}, "Hf": {"coordination": 6.7, "bond_A": 2.106, "bader_charge_e": 2.72}, "O": {"coordination": 3.1, "bond_A": 2.061, "bader_charge_e": -1.38}}, "mean_anion_shifts_from_fluorite_A": {"tetragonal_along_a": 0.337, "polar_along_c": 0.278, "antipolar_along_c": 0.351}, "mean_stress_in_the_plane_GPa": -12.5}, "gap_eV": {"r²SCAN+rVV10": 4.74, "HSE06": 5.93}}, "uniform_reversal": {"by the tetragonal structure": {"motion": "The threefold oxygens go back through their fluorite sites, and the same layers end polar.", "barrier_meV_per_formula_unit": {"r²SCAN+rVV10": 101.7, "r²SCAN": 99.5, "PBEsol": 94.5, "LDA": 91.4, "HSE06": 94.0}, "polarisation_uC_per_cm2": {"r²SCAN+rVV10": 57.2, "r²SCAN": 55.7, "PBEsol": 57.4, "LDA": 58.9}, "reversed_state's_energy_meV_per_formula_unit": {"r²SCAN+rVV10": 13.2, "r²SCAN": 13.7, "PBEsol": 12.4, "LDA": 12.3}, "no_field": "In r²SCAN+rVV10, r²SCAN, PBEsol and LDA the band takes another way, or is too irregular for one.", "r²SCAN+rVV10": {"tetragonal_minimum": "a distorted one, in which only 27% of the Hf and Zr that could have eight bonds keep them", "note": "A structure on the way lies below both polar states, so they're only metastable against it.", "anions'_mean_travel_against_the_cations_A": 0.563, "effective_charge_of_an_anion_over_that_travel_e": -2.01, "images": {"charge_switched_uC_per_cm2": [0.0, 3.8, 7.8, 15.8, 27.9, 37.6, 48.1, 54.3, 55.7, 56.2, 56.4, 57.8, 60.2, 66.5, 78.1, 89.8, 98.1, 104.6, 109.2, 111.8, 114.4], "energy_meV_per_formula_unit": [0.0, 19.3, 41.6, 76.8, 97.3, 85.9, 46.6, 7.6, -10.5, -28.4, -38.1, -27.6, -1.4, 39.4, 85.7, 102.3, 94.8, 69.6, 43.1, 28.6, 13.2], "largest_force_left_eV_per_A": 0.07}}, "top": {"r²SCAN+rVV10": {"a_b_c_A": [5.112, 4.838, 5.16], "angles_deg": [88.7, 89.7, 90.0], "volume_per_cation_site_A3": 31.9, "by_element": {"Si": {"coordination": 4.0, "bond_A": 1.681, "bader_charge_e": 3.31}, "Hf": {"coordination": 6.4, "bond_A": 2.095, "bader_charge_e": 2.72}, "O": {"coordination": 3.0, "bond_A": 2.04, "bader_charge_e": -1.38}}, "mean_anion_shifts_from_fluorite_A": {"tetragonal_along_a": 0.297, "polar_along_c": -0.16, "antipolar_along_c": -0.156}, "mean_stress_in_the_plane_GPa": -14.8}, "gap_eV": {"r²SCAN+rVV10": 4.69, "HSE06": 5.88}}}, "with the layers changing roles": {"motion": "The spacer layers turn polar as the polar ones turn into spacers. Halfway is the Pbcn structure, or the tetragonal one where the antipolar shift vanishes.", "barrier_meV_per_formula_unit": {"r²SCAN+rVV10": 90.0, "r²SCAN": 89.3, "PBEsol": 79.1, "LDA": 74.3, "HSE06": 85.4}, "polarisation_uC_per_cm2": {"r²SCAN+rVV10": 56.4, "r²SCAN": 54.9, "PBEsol": 56.6, "LDA": 58.1}, "steepest_slope_as_a_field_there_and_back_MV_per_cm": {"r²SCAN+rVV10": [19.6, 19.5], "r²SCAN": [18.3, 18.2], "PBEsol": [17.0, 16.9], "LDA": [18.4, 18.2]}, "reversed_state's_energy_meV_per_formula_unit": {"r²SCAN+rVV10": 0.0, "r²SCAN": 0.0, "PBEsol": 0.0, "LDA": 0.0}, "antipolar_shift_near_halfway_A": {"r²SCAN+rVV10": 0.06, "r²SCAN": 0.07, "PBEsol": 0.06, "LDA": 0.06}, "r²SCAN+rVV10": {"anions'_mean_travel_against_the_cations_A": 0.555, "effective_charge_of_an_anion_over_that_travel_e": -2.01, "images": {"charge_switched_uC_per_cm2": [0.0, 5.8, 11.0, 18.1, 28.1, 40.0, 56.3, 72.8, 85.0, 95.0, 102.0, 107.1, 112.8], "energy_meV_per_formula_unit": [0.0, 17.0, 34.4, 57.9, 81.1, 90.0, 86.9, 90.0, 80.6, 56.9, 33.6, 16.6, 0.0], "largest_force_left_eV_per_A": 0.05}}, "top": {"r²SCAN+rVV10": {"a_b_c_A": [5.112, 4.838, 5.095], "angles_deg": [90.9, 89.3, 90.0], "volume_per_cation_site_A3": 31.49, "by_element": {"Si": {"coordination": 5.6, "bond_A": 1.81, "bader_charge_e": 3.31}, "Hf": {"coordination": 6.4, "bond_A": 2.098, "bader_charge_e": 2.73}, "O": {"coordination": 3.1, "bond_A": 2.065, "bader_charge_e": -1.38}}, "mean_anion_shifts_from_fluorite_A": {"tetragonal_along_a": 0.3, "polar_along_c": 0.074, "antipolar_along_c": 0.105}, "mean_stress_in_the_plane_GPa": -15.5}, "gap_eV": {"r²SCAN+rVV10": 4.88, "HSE06": 6.05}}}, "across the cation planes": {"motion": "The threefold oxygens go on through a plane of cations, by the Pbcm structure. That moves charge the opposite way to the other two routes.", "barrier_meV_per_formula_unit": {"r²SCAN+rVV10": 143.3, "r²SCAN": 156.9, "PBEsol": 138.7, "LDA": 131.5, "HSE06": 163.1}, "polarisation_uC_per_cm2": {"r²SCAN+rVV10": 73.2, "r²SCAN": 73.7, "PBEsol": 73.1, "LDA": 74.1}, "steepest_slope_as_a_field_there_and_back_MV_per_cm": {"r²SCAN+rVV10": [25.6, 25.9], "r²SCAN": [26.4, 26.7], "PBEsol": [24.7, 24.5], "LDA": [24.1, 23.8]}, "reversed_state's_energy_meV_per_formula_unit": {"r²SCAN+rVV10": 0.3, "r²SCAN": 0.3, "PBEsol": 0.4, "LDA": 0.4}, "r²SCAN+rVV10": {"anions'_mean_travel_against_the_cations_A": 0.728, "effective_charge_of_an_anion_over_that_travel_e": -1.99, "images": {"charge_switched_uC_per_cm2": [0.0, 7.2, 16.4, 27.9, 44.0, 60.9, 77.4, 90.3, 105.1, 119.4, 129.9, 139.1, 146.4], "energy_meV_per_formula_unit": [0.0, 26.5, 55.7, 89.6, 121.6, 141.4, 143.4, 138.8, 116.8, 88.0, 57.3, 27.5, 0.3], "largest_force_left_eV_per_A": 0.04}}, "top": {"r²SCAN+rVV10": {"a_b_c_A": [5.112, 4.838, 5.095], "angles_deg": [90.0, 89.5, 90.0], "volume_per_cation_site_A3": 31.5, "by_element": {"Si": {"coordination": 4.5, "bond_A": 1.755, "bader_charge_e": 3.29}, "Hf": {"coordination": 6.3, "bond_A": 2.108, "bader_charge_e": 2.71}, "O": {"coordination": 2.9, "bond_A": 2.057, "bader_charge_e": -1.37}}, "mean_anion_shifts_from_fluorite_A": {"tetragonal_along_a": 0.37, "polar_along_c": 0.657, "antipolar_along_c": 0.654}, "mean_stress_in_the_plane_GPa": -6.7}, "gap_eV": {"r²SCAN+rVV10": 4.53, "HSE06": 5.65}}}}, "easiest_uniform_route": {"r²SCAN+rVV10": "with the layers changing roles", "r²SCAN": "with the layers changing roles", "PBEsol": "with the layers changing roles", "LDA": "with the layers changing roles", "HSE06": "with the layers changing roles"}, "lowest_free_path_found": {"search": "PET-MAD relaxed 14 paths, towards 3 reversed states. The one that was kept, by its r²SCAN+rVV10 top, began as the route with the layers changing roles, taken as a moving front. It has 6 high summits in PET-MAD, of which r²SCAN+rVV10 refined 2.", "barrier_meV_per_formula_unit": {"r²SCAN+rVV10": 27.5, "PBEsol": 24.4, "LDA": 22.1, "HSE06": 21.3}, "PET-MAD": {"deepest_well_on_the_way_under_both_polar_states_meV_per_formula_unit": 4}, "r²SCAN+rVV10": {"barrier_eV_per_cell": 0.88, "barrier_over_the_lowest_uniform_one": 0.31, "rows_of_oxygen_at_the_top": {"under a fifth of the way": 7, "on their way": 6, "over four fifths of the way": 3}}, "top": {"r²SCAN+rVV10": {"a_b_c_A": [5.112, 4.838, 5.131], "angles_deg": [90.5, 89.0, 90.0], "volume_per_cation_site_A3": 31.72, "by_element": {"Si": {"coordination": 4.8, "bond_A": 1.731, "bader_charge_e": 3.32}, "Hf": {"coordination": 6.5, "bond_A": 2.101, "bader_charge_e": 2.73}, "O": {"coordination": 3.0, "bond_A": 2.055, "bader_charge_e": -1.38}}, "mean_anion_shifts_from_fluorite_A": {"tetragonal_along_a": 0.316, "polar_along_c": 0.12, "antipolar_along_c": 0.122}, "mean_stress_in_the_plane_GPa": -14.1}, "gap_eV": {"r²SCAN+rVV10": 4.83, "HSE06": 6.01}}}, "changes": {"from": "HfO2 with Si on 6.25% of the cation sites, as a (001) film at 0% biaxial strain", "the barrier to uniform reversal by the tetragonal structure, in meV per formula unit": {"r²SCAN+rVV10": 68.9, "r²SCAN": 70.7, "PBEsol": 55.8, "LDA": 47.5, "HSE06": 63.6, "methods_agree_on_the_sign": "yes"}, "the barrier to uniform reversal with the layers changing roles, in meV per formula unit": "Not compared, as the two cases' bands pass by different structures halfway.", "the barrier to uniform reversal across the cation planes, in meV per formula unit": {"r²SCAN+rVV10": -55.7, "r²SCAN": -52.5, "PBEsol": -61.4, "LDA": -55.2, "HSE06": -57.6, "methods_agree_on_the_sign": "yes"}, "the barrier on the lowest free path found, in meV per formula unit": {"r²SCAN+rVV10": 10.9, "PBEsol": 13.3, "LDA": 1.5, "methods_agree_on_the_sign": "too close to tell among these, but there is no value in r²SCAN", "note": "In the other case HSE06's point may lie under its own top. Its record lists a further doubt on this."}, "the polarisation that reverses by the tetragonal structure, in μC/cm²": {"r²SCAN+rVV10": 15.6, "r²SCAN": 17.2, "PBEsol": 14.9, "LDA": 12.8, "methods_agree_on_the_sign": "yes"}, "the polarisation that reverses across the cation planes, in μC/cm²": {"r²SCAN+rVV10": -8.0, "r²SCAN": -9.8, "PBEsol": -7.4, "LDA": -5.3, "methods_agree_on_the_sign": "yes"}}, "r²SCAN+rVV10_structure_at_the_top_with_the_layers_changing_roles": {"cell_A": [[10.224, 0.0, 0.0], [0.0, 9.676, 0.0], [0.129, -0.157, 10.188]], "fractional_positions": {"Si": "0.0303 0.9925 0.0098; 0.2202 0.5019 0.2724", "Hf": "0.0082 0.0038 0.5162; 0.9901 0.2307 0.2463; 0.9885 0.2465 0.7692; 0.0153 0.5038 0.0122; 0.0048 0.4972 0.5143; 0.9949 0.7490 0.2640; 0.9898 0.7550 0.7671; 0.2367 0.0073 0.2591; 0.2411 0.0054 0.7674; 0.2625 0.2731 0.0336; 0.2591 0.2452 0.5092; 0.2393 0.5056 0.7592; 0.2625 0.7496 0.0182; 0.2588 0.7362 0.4998; 0.4970 0.0051 0.0181; 0.5018 0.9997 0.5123; 0.5078 0.2526 0.2684; 0.4866 0.2520 0.7648; 0.5088 0.5135 0.0131; 0.5074 0.4947 0.5156; 0.5064 0.7451 0.2657; 0.4890 0.7485 0.7581; 0.7473 0.9962 0.2599; 0.7378 0.0109 0.7591; 0.7435 0.2532 0.0082; 0.7585 0.2460 0.5110; 0.7545 0.4999 0.2605; 0.7476 0.5073 0.7636; 0.7523 0.7615 0.0113; 0.7543 0.7483 0.5151", "O": "0.1457 0.1272 0.1208; 0.1065 0.1338 0.3810; 0.1434 0.1365 0.6361; 0.0709 0.1105 0.8876; 0.1002 0.3887 0.1701; 0.1788 0.3956 0.4050; 0.0915 0.3906 0.6619; 0.1520 0.3792 0.9069; 0.1696 0.6197 0.1431; 0.1051 0.6144 0.3696; 0.1415 0.6359 0.6290; 0.1072 0.6376 0.8857; 0.0831 0.8891 0.1460; 0.1539 0.8779 0.3993; 0.0884 0.8959 0.6668; 0.1601 0.8995 0.9265; 0.3968 0.1464 0.1397; 0.3555 0.1032 0.3899; 0.3920 0.1163 0.6430; 0.3362 0.1346 0.8938; 0.3357 0.4067 0.1760; 0.4208 0.3441 0.4190; 0.3433 0.3671 0.6521; 0.4019 0.3772 0.9064; 0.4146 0.6528 0.1225; 0.3423 0.5967 0.3667; 0.3911 0.6164 0.6351; 0.3543 0.6238 0.8862; 0.3488 0.8901 0.1458; 0.4087 0.8487 0.4085; 0.3363 0.8623 0.6497; 0.4030 0.8779 0.8935; 0.6511 0.1296 0.1410; 0.6076 0.1249 0.3889; 0.6396 0.1348 0.6364; 0.5878 0.1393 0.8940; 0.5964 0.3849 0.1468; 0.6621 0.3784 0.3965; 0.5965 0.3856 0.6549; 0.6517 0.3928 0.8998; 0.6586 0.6286 0.1389; 0.6049 0.6233 0.3902; 0.6436 0.6322 0.6405; 0.6048 0.6437 0.8892; 0.5960 0.8842 0.1476; 0.6542 0.8777 0.3976; 0.5927 0.8841 0.6497; 0.6567 0.8979 0.9046; 0.9126 0.0854 0.1164; 0.8582 0.1158 0.3844; 0.8921 0.1218 0.6363; 0.8321 0.1448 0.8717; 0.8461 0.3460 0.1549; 0.9167 0.3592 0.3978; 0.8465 0.3726 0.6455; 0.9000 0.3843 0.9014; 0.9081 0.6031 0.1463; 0.8558 0.6168 0.3933; 0.8952 0.6242 0.6397; 0.8554 0.6368 0.8876; 0.8366 0.8407 0.1695; 0.9067 0.8660 0.4059; 0.8430 0.8700 0.6545; 0.9202 0.8893 0.9226"}}, "notes_on_the_results": {"doubts": ["In r²SCAN no saddle was found near the free path's top, so it has no value there."]}, "run_times": ["tighter r²SCAN+rVV10 relaxations of the phases in our DFT code, 7 runs (96 atoms): 69 to 147 s each on 8 vCPUs (AMD EPYC, Intel Xeon).", "one route's r²SCAN+rVV10 relaxations and elastic bands in our DFT code, with starts and steps from PET-MAD, 4 runs (96 atoms): 1,009 to 2,296 s each on 8 vCPUs (AMD EPYC, Intel Xeon).", "a search for paths with PET-MAD, and its r²SCAN+rVV10 saddles in our DFT code, 2 runs (96 atoms): 1,253 to 2,482 s each on 16 vCPUs (Intel Xeon).", "r²SCAN+rVV10 single points in our DFT code, with a search for lower electronic states and Bader charges (96 atoms): 3,880 s on 8 vCPUs (Intel Xeon).", "the phases, bands and saddle relaxed again in r²SCAN, in our DFT code, with steps from PET-MAD (96 atoms): 3,362 s on 8 vCPUs (Intel Xeon).", "tighter r²SCAN relaxations of the phases in our DFT code (96 atoms): 740 s on 8 vCPUs (Intel Xeon).", "r²SCAN single points in our DFT code, with a search for lower electronic states (96 atoms): 941 s on 8 vCPUs (Intel Xeon).", "the phases, bands and saddle relaxed again in PBEsol, in our DFT code, with steps from PET-MAD (96 atoms): 2,031 s on 8 vCPUs (Intel Xeon).", "tighter PBEsol relaxations of the phases in our DFT code (96 atoms): 261 s on 8 vCPUs (AMD EPYC).", "PBEsol single points in our DFT code, with a search for lower electronic states (96 atoms): 164 s on 8 vCPUs (AMD EPYC).", "the phases, bands and saddle relaxed again in LDA, in our DFT code, with steps from PET-MAD (96 atoms): 1,779 s on 8 vCPUs (Intel Xeon).", "tighter LDA relaxations of the phases in our DFT code (96 atoms): 339 s on 8 vCPUs (Intel Xeon).", "LDA single points in our DFT code, with a search for lower electronic states (96 atoms): 537 s on 8 vCPUs (Intel Xeon).", "HSE06 single points in our DFT code, with a search for lower electronic states (96 atoms): 4,664 s on 16 vCPUs (Intel Xeon).", "r²SCAN+rVV10 single points in our DFT code, with a search for lower electronic states and Berry phases (96 atoms): 8,105 s on 8 vCPUs (Intel Xeon).", "r²SCAN single points in our DFT code, with a search for lower electronic states and Berry phases (96 atoms): 4,517 s on 8 vCPUs (Intel Xeon).", "PBEsol single points in our DFT code, with a search for lower electronic states and Berry phases (96 atoms): 1,749 s on 8 vCPUs (Intel Xeon).", "LDA single points in our DFT code, with a search for lower electronic states and Berry phases (96 atoms): 1,374 s on 8 vCPUs (Intel Xeon)."]}